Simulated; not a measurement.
{"series": "On fluorinated monoclinic HfO₂(-111), with 18.3 F per nm², one Hf atom takes one acac after another", "what_changes": "their number", "about": "These values are gathered from the members' own records, and the series may have further members that aren't given here. A pair of members is compared in the methods that have both. The methods disagree on it if two put it in opposite orders, each by more than any stated margin, and it's otherwise too close to tell if one is within that margin. Signs are counted likewise. A percentage is null where the mean size is within the margin. Agreement between methods doesn't show that they're right.", "quantities": [{"quantity": "the energy to take up the last ligand from its acid, in eV", "methods_and_checks": ["A model of a step in thermal atomic layer etching. Materials and reagents are varied systematically, so this pair needn't be a known or workable etch. Each value is the energy of its equation's right side less the left, so a large positive one is a very unfavourable step. What isn't in square brackets is a gas. Each gas is the one written molecule, though some would condense or form dimers, as those of Al and Ga do strongly. Plane-wave PAW DFT, with no zero-point terms. Learned potentials proposed the structures, r²SCAN+rVV10 converged them, and any other method is a single point on those. RPBE has no dispersion term, so can put a state that dispersion binds, as it does a large adsorbed molecule, far too high. This sort missed our check against the temperatures at which chlorosilanes and TiCl₄ begin to etch fluoride powders, which tests only an order. Over 17 cases, the energy of an atom's whole removal from one flat face in r²SCAN+rVV10 put 28 of 38 like pairs (74%) in the measured order, where the mark was 75% and chance gives 50%. Those cases rest on seven slabs, and no other ligand or sort of surface was tested. With two or more ligands on the atom, one search alone can miss a far lower form. "], "members": [{"member": "1", "note": "[surface] + Hacac → [Hf with 1 acac] + HF. It starts from a rebuilt surface, 1.19 eV below the prepared one in r²SCAN+rVV10, in which the Hf atom has already come out onto the surface, 6.3 Å from its site, and has 6 F as neighbours. An O and an F have also traded sites 8 Å from that atom, which gives 0.2 eV of that gain. With 1 acac, 1 of the surface's own O has changed site. That state's energy includes this, on which the methods can differ much. acac is acetylacetonate. The whole face can rebuild to a lower form. Its own record lists a doubt.", "r²SCAN+rVV10": -1.09, "HSE06-D3(BJ)": -1.05, "rev-vdW-DF2": -0.72, "RPBE": 0.63, "ωB97M-V": -1.18}, {"member": "2", "note": "[Hf with 1 acac] + Hacac → [Hf with 2 acac] + HF. It starts from a rebuilt surface, 1.19 eV below the prepared one in r²SCAN+rVV10, in which the Hf atom has already come out onto the surface, 6.3 Å from its site, and has 6 F as neighbours. An O and an F have also traded sites 8 Å from that atom, which gives 0.2 eV of that gain. With 1 acac, 1 of the surface's own O has changed site. That state's energy includes this, on which the methods can differ much. With 2 acac, 1 of the surface's own O has changed site. That state's energy includes this, on which the methods can differ much. acac is acetylacetonate. The whole face can rebuild to a lower form. Its own record lists a doubt.", "r²SCAN+rVV10": -0.6, "HSE06-D3(BJ)": -0.74, "rev-vdW-DF2": -0.44, "RPBE": 0.4, "ωB97M-V": -0.69}, {"member": "3", "note": "[Hf with 2 acac] + Hacac → [Hf with 3 acac] + HF. It starts from a rebuilt surface, 1.19 eV below the prepared one in r²SCAN+rVV10, in which the Hf atom has already come out onto the surface, 6.3 Å from its site, and has 6 F as neighbours. An O and an F have also traded sites 8 Å from that atom, which gives 0.2 eV of that gain. With 2 acac, 1 of the surface's own O has changed site. That state's energy includes this, on which the methods can differ much. With 3 acac, 1 of the surface's own O has changed site. That state's energy includes this, on which the methods can differ much. With 3 acac, the Hf atom has moved 6.4 Å from its place in the rebuilt surface. acac is acetylacetonate. The whole face can rebuild to a lower form. Its own record lists a doubt.", "r²SCAN+rVV10": 0.01, "HSE06-D3(BJ)": -0.06, "rev-vdW-DF2": 0.11, "RPBE": 1.06, "ωB97M-V": -0.14}, {"member": "4", "note": "[Hf with 3 acac] + Hacac → [Hf with 4 acac] + HF. It starts from a rebuilt surface, 1.19 eV below the prepared one in r²SCAN+rVV10, in which the Hf atom has already come out onto the surface, 6.3 Å from its site, and has 6 F as neighbours. An O and an F have also traded sites 8 Å from that atom, which gives 0.2 eV of that gain. With 3 acac, 1 of the surface's own O has changed site. That state's energy includes this, on which the methods can differ much. With 3 acac, the Hf atom has moved 6.4 Å from its place in the rebuilt surface. With 4 acac, 1 of the surface's own O has changed site. That state's energy includes this, on which the methods can differ much. With 4 acac, the Hf atom has moved 6.4 Å from its place in the rebuilt surface. acac is acetylacetonate. By a learned potential, the surface with 4 acac on its Hf atom and 4 F fewer is metastable by about 0.4 eV. The whole face can rebuild to a lower form. Its own record lists a doubt.", "r²SCAN+rVV10": 0.69, "HSE06-D3(BJ)": 0.71, "rev-vdW-DF2": 0.79, "RPBE": 2.21, "ωB97M-V": 0.48}], "agreement": {"margin": 0.03, "all methods but RPBE": {"on_each_member's_sign": {"agree": 3, "disagree": 1}, "on_each_pair's_order": {"agree": 6, "disagree": 0}}, "all methods": {"on_each_member's_sign": {"agree": 1, "disagree": 3}, "on_each_pair's_order": {"agree": 5, "disagree": 1}}, "HSE06-D3(BJ) against r²SCAN+rVV10": {"on_each_member's_sign": {"agree": 3, "disagree": 0, "too_close_to_tell": 1}, "on_each_pair's_order": {"agree": 6, "disagree": 0}, "mean_difference": -0.0375, "mean_absolute_difference_as_percent_of_the_mean_size": 11.3, "mean_absolute_difference_in_changes_between_members_as_percent_of_their_mean_size": 10.6}, "rev-vdW-DF2 against r²SCAN+rVV10": {"on_each_member's_sign": {"agree": 3, "disagree": 0, "too_close_to_tell": 1}, "on_each_pair's_order": {"agree": 6, "disagree": 0}, "mean_difference": 0.183, "mean_absolute_difference_as_percent_of_the_mean_size": 30.5, "mean_absolute_difference_in_changes_between_members_as_percent_of_their_mean_size": 14.6}, "ωB97M-V against r²SCAN+rVV10": {"on_each_member's_sign": {"agree": 3, "disagree": 0, "too_close_to_tell": 1}, "on_each_pair's_order": {"agree": 6, "disagree": 0}, "mean_difference": -0.135, "mean_absolute_difference_as_percent_of_the_mean_size": 22.6, "mean_absolute_difference_in_changes_between_members_as_percent_of_their_mean_size": 7.1}, "RPBE against r²SCAN+rVV10": {"on_each_member's_sign": {"agree": 1, "disagree": 2, "too_close_to_tell": 1}, "on_each_pair's_order": {"agree": 5, "disagree": 1}, "mean_difference": 1.32, "mean_absolute_difference_as_percent_of_the_mean_size": 221.3, "mean_absolute_difference_in_changes_between_members_as_percent_of_their_mean_size": 44.2}}}, {"quantity": "the energy for the atom to leave with its ligands, in eV", "methods_and_checks": ["A model of a step in thermal atomic layer etching. Materials and reagents are varied systematically, so this pair needn't be a known or workable etch. Each value is the energy of its equation's right side less the left, so a large positive one is a very unfavourable step. What isn't in square brackets is a gas. Each gas is the one written molecule, though some would condense or form dimers, as those of Al and Ga do strongly. Plane-wave PAW DFT, with no zero-point terms. Learned potentials proposed the structures, r²SCAN+rVV10 converged them, and any other method is a single point on those. RPBE has no dispersion term, so can put a state that dispersion binds, as it does a large adsorbed molecule, far too high. This sort missed our check against the temperatures at which chlorosilanes and TiCl₄ begin to etch fluoride powders, which tests only an order. Over 17 cases, the energy of an atom's whole removal from one flat face in r²SCAN+rVV10 put 28 of 38 like pairs (74%) in the measured order, where the mark was 75% and chance gives 50%. Those cases rest on seven slabs, and no other ligand or sort of surface was tested. With two or more ligands on the atom, one search alone can miss a far lower form. "], "members": [{"member": "1", "note": "[Hf with 1 acac] → [vacancy] + HfF₃(acac). It starts from a rebuilt surface, 1.19 eV below the prepared one in r²SCAN+rVV10, in which the Hf atom has already come out onto the surface, 6.3 Å from its site, and has 6 F as neighbours. An O and an F have also traded sites 8 Å from that atom, which gives 0.2 eV of that gain. With 1 acac, 1 of the surface's own O has changed site. That state's energy includes this, on which the methods can differ much. The whole face can rebuild to a lower form. Its own record lists a doubt.", "r²SCAN+rVV10": 3.56, "HSE06-D3(BJ)": 3.34, "rev-vdW-DF2": 2.74, "RPBE": 0.45, "ωB97M-V": 3.66}, {"member": "2", "note": "[Hf with 2 acac] → [vacancy] + HfF₂(acac)₂. It starts from a rebuilt surface, 1.19 eV below the prepared one in r²SCAN+rVV10, in which the Hf atom has already come out onto the surface, 6.3 Å from its site, and has 6 F as neighbours. An O and an F have also traded sites 8 Å from that atom, which gives 0.2 eV of that gain. With 2 acac, 1 of the surface's own O has changed site. That state's energy includes this, on which the methods can differ much. The whole face can rebuild to a lower form. Its own record lists a doubt.", "r²SCAN+rVV10": 3.89, "HSE06-D3(BJ)": 3.82, "rev-vdW-DF2": 3.0, "RPBE": 0.18, "ωB97M-V": 3.98}, {"member": "3", "note": "[Hf with 3 acac] → [vacancy] + HfF(acac)₃. It starts from a rebuilt surface, 1.19 eV below the prepared one in r²SCAN+rVV10, in which the Hf atom has already come out onto the surface, 6.3 Å from its site, and has 6 F as neighbours. An O and an F have also traded sites 8 Å from that atom, which gives 0.2 eV of that gain. With 3 acac, 1 of the surface's own O has changed site. That state's energy includes this, on which the methods can differ much. With 3 acac, the Hf atom has moved 6.4 Å from its place in the rebuilt surface. The whole face can rebuild to a lower form. Its own record lists a doubt.", "r²SCAN+rVV10": 4.14, "HSE06-D3(BJ)": 4.19, "rev-vdW-DF2": 3.26, "RPBE": -0.09, "ωB97M-V": 4.32}, {"member": "4", "note": "[Hf with 4 acac] → [vacancy] + Hf(acac)₄. It starts from a rebuilt surface, 1.19 eV below the prepared one in r²SCAN+rVV10, in which the Hf atom has already come out onto the surface, 6.3 Å from its site, and has 6 F as neighbours. An O and an F have also traded sites 8 Å from that atom, which gives 0.2 eV of that gain. With 4 acac, 1 of the surface's own O has changed site. That state's energy includes this, on which the methods can differ much. With 4 acac, the Hf atom has moved 6.4 Å from its place in the rebuilt surface. By a learned potential, the surface with 4 acac on its Hf atom and 4 F fewer is metastable by about 0.4 eV. The whole face can rebuild to a lower form. Its own record lists a doubt.", "r²SCAN+rVV10": 3.72, "HSE06-D3(BJ)": 3.78, "rev-vdW-DF2": 2.81, "RPBE": -1.39, "ωB97M-V": 3.95}], "agreement": {"margin": 0.03, "all methods but RPBE": {"on_each_member's_sign": {"agree": 4, "disagree": 0}, "on_each_pair's_order": {"agree": 5, "disagree": 0, "too_close_to_tell": 1}}, "all methods": {"on_each_member's_sign": {"agree": 2, "disagree": 2}, "on_each_pair's_order": {"agree": 1, "disagree": 4, "too_close_to_tell": 1}}, "HSE06-D3(BJ) against r²SCAN+rVV10": {"on_each_member's_sign": {"agree": 4, "disagree": 0}, "on_each_pair's_order": {"agree": 6, "disagree": 0}, "mean_difference": -0.045, "mean_absolute_difference_as_percent_of_the_mean_size": 2.6, "mean_absolute_difference_in_changes_between_members_as_percent_of_their_mean_size": 50.3}, "rev-vdW-DF2 against r²SCAN+rVV10": {"on_each_member's_sign": {"agree": 4, "disagree": 0}, "on_each_pair's_order": {"agree": 6, "disagree": 0}, "mean_difference": -0.875, "mean_absolute_difference_as_percent_of_the_mean_size": 22.9, "mean_absolute_difference_in_changes_between_members_as_percent_of_their_mean_size": 14.7}, "ωB97M-V against r²SCAN+rVV10": {"on_each_member's_sign": {"agree": 4, "disagree": 0}, "on_each_pair's_order": {"agree": 5, "disagree": 0, "too_close_to_tell": 1}, "mean_difference": 0.15, "mean_absolute_difference_as_percent_of_the_mean_size": 3.9, "mean_absolute_difference_in_changes_between_members_as_percent_of_their_mean_size": 26.2}, "RPBE against r²SCAN+rVV10": {"on_each_member's_sign": {"agree": 2, "disagree": 2}, "on_each_pair's_order": {"agree": 2, "disagree": 4}, "mean_difference": -4.04, "mean_absolute_difference_as_percent_of_the_mean_size": 105.6, "mean_absolute_difference_in_changes_between_members_as_percent_of_their_mean_size": 341.4}}}, {"quantity": "the energy of the whole removal from this site, in eV", "methods_and_checks": ["A model of a step in thermal atomic layer etching. Materials and reagents are varied systematically, so this pair needn't be a known or workable etch. Each value is the energy of its equation's right side less the left, so a large positive one is a very unfavourable step. What isn't in square brackets is a gas. Each gas is the one written molecule, though some would condense or form dimers, as those of Al and Ga do strongly. Plane-wave PAW DFT, with no zero-point terms. Learned potentials proposed the structures, r²SCAN+rVV10 converged them, and any other method is a single point on those. RPBE has no dispersion term, so can put a state that dispersion binds, as it does a large adsorbed molecule, far too high. This sort missed our check against the temperatures at which chlorosilanes and TiCl₄ begin to etch fluoride powders, which tests only an order. Over 17 cases, the energy of an atom's whole removal from one flat face in r²SCAN+rVV10 put 28 of 38 like pairs (74%) in the measured order, where the mark was 75% and chance gives 50%. Those cases rest on seven slabs, and no other ligand or sort of surface was tested. With two or more ligands on the atom, one search alone can miss a far lower form. "], "members": [{"member": "1", "note": "[surface] + Hacac → [vacancy] + HfF₃(acac) + HF. It starts from a rebuilt surface, 1.19 eV below the prepared one in r²SCAN+rVV10, in which the Hf atom has already come out onto the surface, 6.3 Å from its site, and has 6 F as neighbours. An O and an F have also traded sites 8 Å from that atom, which gives 0.2 eV of that gain. The whole face can rebuild to a lower form. Its own record lists a doubt.", "r²SCAN+rVV10": 2.48, "HSE06-D3(BJ)": 2.29, "rev-vdW-DF2": 2.01, "RPBE": 1.07, "ωB97M-V": 2.49}, {"member": "2", "note": "[surface] + 2 Hacac → [vacancy] + HfF₂(acac)₂ + 2 HF. It starts from a rebuilt surface, 1.19 eV below the prepared one in r²SCAN+rVV10, in which the Hf atom has already come out onto the surface, 6.3 Å from its site, and has 6 F as neighbours. An O and an F have also traded sites 8 Å from that atom, which gives 0.2 eV of that gain. The whole face can rebuild to a lower form. Its own record lists a doubt.", "r²SCAN+rVV10": 2.2, "HSE06-D3(BJ)": 2.03, "rev-vdW-DF2": 1.84, "RPBE": 1.21, "ωB97M-V": 2.11}, {"member": "3", "note": "[surface] + 3 Hacac → [vacancy] + HfF(acac)₃ + 3 HF. It starts from a rebuilt surface, 1.19 eV below the prepared one in r²SCAN+rVV10, in which the Hf atom has already come out onto the surface, 6.3 Å from its site, and has 6 F as neighbours. An O and an F have also traded sites 8 Å from that atom, which gives 0.2 eV of that gain. The whole face can rebuild to a lower form. Its own record lists a doubt.", "r²SCAN+rVV10": 2.46, "HSE06-D3(BJ)": 2.35, "rev-vdW-DF2": 2.2, "RPBE": 2.0, "ωB97M-V": 2.3}, {"member": "4", "note": "[surface] + 4 Hacac → [vacancy] + Hf(acac)₄ + 4 HF. It starts from a rebuilt surface, 1.19 eV below the prepared one in r²SCAN+rVV10, in which the Hf atom has already come out onto the surface, 6.3 Å from its site, and has 6 F as neighbours. An O and an F have also traded sites 8 Å from that atom, which gives 0.2 eV of that gain. The whole face can rebuild to a lower form. Its own record lists a doubt.", "r²SCAN+rVV10": 2.73, "HSE06-D3(BJ)": 2.65, "rev-vdW-DF2": 2.54, "RPBE": 2.91, "ωB97M-V": 2.42}], "agreement": {"margin": 0.03, "all methods but RPBE": {"on_each_member's_sign": {"agree": 4, "disagree": 0}, "on_each_pair's_order": {"agree": 4, "disagree": 2}}, "all methods": {"on_each_member's_sign": {"agree": 4, "disagree": 0}, "on_each_pair's_order": {"agree": 3, "disagree": 3}}, "HSE06-D3(BJ) against r²SCAN+rVV10": {"on_each_member's_sign": {"agree": 4, "disagree": 0}, "on_each_pair's_order": {"agree": 5, "disagree": 0, "too_close_to_tell": 1}, "mean_difference": -0.138, "mean_absolute_difference_as_percent_of_the_mean_size": 5.6, "mean_absolute_difference_in_changes_between_members_as_percent_of_their_mean_size": 24.2}, "rev-vdW-DF2 against r²SCAN+rVV10": {"on_each_member's_sign": {"agree": 4, "disagree": 0}, "on_each_pair's_order": {"agree": 5, "disagree": 0, "too_close_to_tell": 1}, "mean_difference": -0.32, "mean_absolute_difference_as_percent_of_the_mean_size": 13.0, "mean_absolute_difference_in_changes_between_members_as_percent_of_their_mean_size": 58.4}, "ωB97M-V against r²SCAN+rVV10": {"on_each_member's_sign": {"agree": 4, "disagree": 0}, "on_each_pair's_order": {"agree": 4, "disagree": 1, "too_close_to_tell": 1}, "mean_difference": -0.138, "mean_absolute_difference_as_percent_of_the_mean_size": 5.8, "mean_absolute_difference_in_changes_between_members_as_percent_of_their_mean_size": 64.0}, "RPBE against r²SCAN+rVV10": {"on_each_member's_sign": {"agree": 4, "disagree": 0}, "on_each_pair's_order": {"agree": 4, "disagree": 1, "too_close_to_tell": 1}, "mean_difference": -0.67, "mean_absolute_difference_as_percent_of_the_mean_size": 30.8, "mean_absolute_difference_in_changes_between_members_as_percent_of_their_mean_size": 329.2}}}, {"quantity": "the energy to take up the last ligand from another reagent, in eV", "methods_and_checks": ["A model of a step in thermal atomic layer etching. Materials and reagents are varied systematically, so this pair needn't be a known or workable etch. Each value is the energy of its equation's right side less the left, so a large positive one is a very unfavourable step. What isn't in square brackets is a gas. Each gas is the one written molecule, though some would condense or form dimers, as those of Al and Ga do strongly. Plane-wave PAW DFT, with no zero-point terms. Learned potentials proposed the structures, r²SCAN+rVV10 converged them, and any other method is a single point on those. RPBE has no dispersion term, so can put a state that dispersion binds, as it does a large adsorbed molecule, far too high. This sort missed our check against the temperatures at which chlorosilanes and TiCl₄ begin to etch fluoride powders, which tests only an order. Over 17 cases, the energy of an atom's whole removal from one flat face in r²SCAN+rVV10 put 28 of 38 like pairs (74%) in the measured order, where the mark was 75% and chance gives 50%. Those cases rest on seven slabs, and no other ligand or sort of surface was tested. With two or more ligands on the atom, one search alone can miss a far lower form. "], "members": [{"member": "1", "note": "[surface] + Sn(acac)₂ → [Hf with 1 acac] + SnF(acac). It starts from a rebuilt surface, 1.19 eV below the prepared one in r²SCAN+rVV10, in which the Hf atom has already come out onto the surface, 6.3 Å from its site, and has 6 F as neighbours. An O and an F have also traded sites 8 Å from that atom, which gives 0.2 eV of that gain. With 1 acac, 1 of the surface's own O has changed site. That state's energy includes this, on which the methods can differ much. The whole face can rebuild to a lower form. Its own record lists a doubt.", "r²SCAN+rVV10": -1.31, "HSE06-D3(BJ)": -1.28, "rev-vdW-DF2": -0.98, "RPBE": 0.06, "ωB97M-V": -1.32}, {"member": "2", "note": "[Hf with 1 acac] + Sn(acac)₂ → [Hf with 2 acac] + SnF(acac). It starts from a rebuilt surface, 1.19 eV below the prepared one in r²SCAN+rVV10, in which the Hf atom has already come out onto the surface, 6.3 Å from its site, and has 6 F as neighbours. An O and an F have also traded sites 8 Å from that atom, which gives 0.2 eV of that gain. With 1 acac, 1 of the surface's own O has changed site. That state's energy includes this, on which the methods can differ much. With 2 acac, 1 of the surface's own O has changed site. That state's energy includes this, on which the methods can differ much. The whole face can rebuild to a lower form. Its own record lists a doubt.", "r²SCAN+rVV10": -0.83, "HSE06-D3(BJ)": -0.96, "rev-vdW-DF2": -0.7, "RPBE": -0.16, "ωB97M-V": -0.84}, {"member": "3", "note": "[Hf with 2 acac] + Sn(acac)₂ → [Hf with 3 acac] + SnF(acac). It starts from a rebuilt surface, 1.19 eV below the prepared one in r²SCAN+rVV10, in which the Hf atom has already come out onto the surface, 6.3 Å from its site, and has 6 F as neighbours. An O and an F have also traded sites 8 Å from that atom, which gives 0.2 eV of that gain. With 2 acac, 1 of the surface's own O has changed site. That state's energy includes this, on which the methods can differ much. With 3 acac, 1 of the surface's own O has changed site. That state's energy includes this, on which the methods can differ much. With 3 acac, the Hf atom has moved 6.4 Å from its place in the rebuilt surface. The whole face can rebuild to a lower form. Its own record lists a doubt.", "r²SCAN+rVV10": -0.21, "HSE06-D3(BJ)": -0.29, "rev-vdW-DF2": -0.16, "RPBE": 0.49, "ωB97M-V": -0.29}, {"member": "4", "note": "[Hf with 3 acac] + Sn(acac)₂ → [Hf with 4 acac] + SnF(acac). It starts from a rebuilt surface, 1.19 eV below the prepared one in r²SCAN+rVV10, in which the Hf atom has already come out onto the surface, 6.3 Å from its site, and has 6 F as neighbours. An O and an F have also traded sites 8 Å from that atom, which gives 0.2 eV of that gain. With 3 acac, 1 of the surface's own O has changed site. That state's energy includes this, on which the methods can differ much. With 3 acac, the Hf atom has moved 6.4 Å from its place in the rebuilt surface. With 4 acac, 1 of the surface's own O has changed site. That state's energy includes this, on which the methods can differ much. With 4 acac, the Hf atom has moved 6.4 Å from its place in the rebuilt surface. By a learned potential, the surface with 4 acac on its Hf atom and 4 F fewer is metastable by about 0.4 eV. The whole face can rebuild to a lower form. Its own record lists a doubt.", "r²SCAN+rVV10": 0.47, "HSE06-D3(BJ)": 0.48, "rev-vdW-DF2": 0.53, "RPBE": 1.65, "ωB97M-V": 0.33}], "agreement": {"margin": 0.03, "all methods but RPBE": {"on_each_member's_sign": {"agree": 4, "disagree": 0}, "on_each_pair's_order": {"agree": 6, "disagree": 0}}, "all methods": {"on_each_member's_sign": {"agree": 2, "disagree": 2}, "on_each_pair's_order": {"agree": 5, "disagree": 1}}, "HSE06-D3(BJ) against r²SCAN+rVV10": {"on_each_member's_sign": {"agree": 4, "disagree": 0}, "on_each_pair's_order": {"agree": 6, "disagree": 0}, "mean_difference": -0.0425, "mean_absolute_difference_as_percent_of_the_mean_size": 8.9, "mean_absolute_difference_in_changes_between_members_as_percent_of_their_mean_size": 9.6}, "rev-vdW-DF2 against r²SCAN+rVV10": {"on_each_member's_sign": {"agree": 4, "disagree": 0}, "on_each_pair's_order": {"agree": 6, "disagree": 0}, "mean_difference": 0.143, "mean_absolute_difference_as_percent_of_the_mean_size": 20.2, "mean_absolute_difference_in_changes_between_members_as_percent_of_their_mean_size": 15.3}, "ωB97M-V against r²SCAN+rVV10": {"on_each_member's_sign": {"agree": 4, "disagree": 0}, "on_each_pair's_order": {"agree": 6, "disagree": 0}, "mean_difference": -0.06, "mean_absolute_difference_as_percent_of_the_mean_size": 8.5, "mean_absolute_difference_in_changes_between_members_as_percent_of_their_mean_size": 7.7}, "RPBE against r²SCAN+rVV10": {"on_each_member's_sign": {"agree": 2, "disagree": 2}, "on_each_pair's_order": {"agree": 5, "disagree": 1}, "mean_difference": 0.98, "mean_absolute_difference_as_percent_of_the_mean_size": 139.0, "mean_absolute_difference_in_changes_between_members_as_percent_of_their_mean_size": 43.3}}}, {"quantity": "the energy of the whole removal from this site by that reagent, in eV", "methods_and_checks": ["A model of a step in thermal atomic layer etching. Materials and reagents are varied systematically, so this pair needn't be a known or workable etch. Each value is the energy of its equation's right side less the left, so a large positive one is a very unfavourable step. What isn't in square brackets is a gas. Each gas is the one written molecule, though some would condense or form dimers, as those of Al and Ga do strongly. Plane-wave PAW DFT, with no zero-point terms. Learned potentials proposed the structures, r²SCAN+rVV10 converged them, and any other method is a single point on those. RPBE has no dispersion term, so can put a state that dispersion binds, as it does a large adsorbed molecule, far too high. This sort missed our check against the temperatures at which chlorosilanes and TiCl₄ begin to etch fluoride powders, which tests only an order. Over 17 cases, the energy of an atom's whole removal from one flat face in r²SCAN+rVV10 put 28 of 38 like pairs (74%) in the measured order, where the mark was 75% and chance gives 50%. Those cases rest on seven slabs, and no other ligand or sort of surface was tested. With two or more ligands on the atom, one search alone can miss a far lower form. "], "members": [{"member": "1", "note": "[surface] + Sn(acac)₂ → [vacancy] + HfF₃(acac) + SnF(acac). It starts from a rebuilt surface, 1.19 eV below the prepared one in r²SCAN+rVV10, in which the Hf atom has already come out onto the surface, 6.3 Å from its site, and has 6 F as neighbours. An O and an F have also traded sites 8 Å from that atom, which gives 0.2 eV of that gain. The whole face can rebuild to a lower form. Its own record lists a doubt.", "r²SCAN+rVV10": 2.25, "HSE06-D3(BJ)": 2.06, "rev-vdW-DF2": 1.75, "RPBE": 0.51, "ωB97M-V": 2.34}, {"member": "2", "note": "[surface] + 2 Sn(acac)₂ → [vacancy] + HfF₂(acac)₂ + 2 SnF(acac). It starts from a rebuilt surface, 1.19 eV below the prepared one in r²SCAN+rVV10, in which the Hf atom has already come out onto the surface, 6.3 Å from its site, and has 6 F as neighbours. An O and an F have also traded sites 8 Å from that atom, which gives 0.2 eV of that gain. The whole face can rebuild to a lower form. Its own record lists a doubt.", "r²SCAN+rVV10": 1.74, "HSE06-D3(BJ)": 1.58, "rev-vdW-DF2": 1.31, "RPBE": 0.07, "ωB97M-V": 1.81}, {"member": "3", "note": "[surface] + 3 Sn(acac)₂ → [vacancy] + HfF(acac)₃ + 3 SnF(acac). It starts from a rebuilt surface, 1.19 eV below the prepared one in r²SCAN+rVV10, in which the Hf atom has already come out onto the surface, 6.3 Å from its site, and has 6 F as neighbours. An O and an F have also traded sites 8 Å from that atom, which gives 0.2 eV of that gain. The whole face can rebuild to a lower form. Its own record lists a doubt.", "r²SCAN+rVV10": 1.78, "HSE06-D3(BJ)": 1.66, "rev-vdW-DF2": 1.41, "RPBE": 0.3, "ωB97M-V": 1.86}, {"member": "4", "note": "[surface] + 4 Sn(acac)₂ → [vacancy] + Hf(acac)₄ + 4 SnF(acac). It starts from a rebuilt surface, 1.19 eV below the prepared one in r²SCAN+rVV10, in which the Hf atom has already come out onto the surface, 6.3 Å from its site, and has 6 F as neighbours. An O and an F have also traded sites 8 Å from that atom, which gives 0.2 eV of that gain. The whole face can rebuild to a lower form. Its own record lists a doubt.", "r²SCAN+rVV10": 1.82, "HSE06-D3(BJ)": 1.73, "rev-vdW-DF2": 1.49, "RPBE": 0.65, "ωB97M-V": 1.83}], "agreement": {"margin": 0.03, "all methods but RPBE": {"on_each_member's_sign": {"agree": 4, "disagree": 0}, "on_each_pair's_order": {"agree": 4, "disagree": 0, "too_close_to_tell": 2}}, "all methods": {"on_each_member's_sign": {"agree": 4, "disagree": 0}, "on_each_pair's_order": {"agree": 3, "disagree": 1, "too_close_to_tell": 2}}, "HSE06-D3(BJ) against r²SCAN+rVV10": {"on_each_member's_sign": {"agree": 4, "disagree": 0}, "on_each_pair's_order": {"agree": 6, "disagree": 0}, "mean_difference": -0.14, "mean_absolute_difference_as_percent_of_the_mean_size": 7.4, "mean_absolute_difference_in_changes_between_members_as_percent_of_their_mean_size": 21.7}, "rev-vdW-DF2 against r²SCAN+rVV10": {"on_each_member's_sign": {"agree": 4, "disagree": 0}, "on_each_pair's_order": {"agree": 6, "disagree": 0}, "mean_difference": -0.408, "mean_absolute_difference_as_percent_of_the_mean_size": 21.5, "mean_absolute_difference_in_changes_between_members_as_percent_of_their_mean_size": 36.3}, "ωB97M-V against r²SCAN+rVV10": {"on_each_member's_sign": {"agree": 4, "disagree": 0}, "on_each_pair's_order": {"agree": 4, "disagree": 0, "too_close_to_tell": 2}, "mean_difference": 0.0625, "mean_absolute_difference_as_percent_of_the_mean_size": 3.3, "mean_absolute_difference_in_changes_between_members_as_percent_of_their_mean_size": 15.9}, "RPBE against r²SCAN+rVV10": {"on_each_member's_sign": {"agree": 4, "disagree": 0}, "on_each_pair's_order": {"agree": 5, "disagree": 1}, "mean_difference": -1.51, "mean_absolute_difference_as_percent_of_the_mean_size": 79.8, "mean_absolute_difference_in_changes_between_members_as_percent_of_their_mean_size": 121.0}}}]}